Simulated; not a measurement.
{"formula": "Mg2AuInS4", "space_group": "I-42m", "property": "second-order optical susceptibility", "method": {"name": "r²SCAN perturbation theory to third order, for the electrons at low frequency with the ions held", "program": "The DFT code, with our own scripts for the figures over directions", "known_error": "In our tests on 17 crystals with gaps over 1.5 eV in r²SCAN, a main entry was typically 15% from the one measured with infrared light and at worst 3 times it, in NaNO₂, and small entries were far rougher."}, "notes": ["The response has local fields but no excitons, and keeps r²SCAN's own gap, which is about 1.6 eV on its k-mesh, though a mesh can miss the band edges.", "d is half of χ⁽²⁾, in Voigt's notation with x, y and z along a, b and c. Symmetry, and Kleinman's at low frequency, gives the entries that aren't listed, and all change sign in the inverted crystal.", "A powder's d is Kurtz and Perry's root mean square over orientations, which ignores phase matching. The largest d is a size, without its sign.", "Miller's ratio is the powder's d over the cube of the mean linear susceptibility.", "A direction in square brackets is a lattice vector's.", "The values leave out spin–orbit coupling.", "The remaining notes are on the crystal's structure and ground state.", "The gap in r²SCAN is typically 20 to 30% too narrow, by our tests.", "With spin–orbit coupling a gap in r²SCAN is usually too narrow, so it needn't be nearer the real one than the gap without."], "caution": "Some of these results are doubtful; see the notes after them.", "values": {"powder_d_pm_per_V": 0.97, "largest_d_with_pump_and_harmonic_polarised_alike_pm_per_V": 1.32, "light_polarised_for_that_d": "along [221]", "d_pm_per_V": {"d14": 1.14}, "refractive_indices_for_light_polarised": {"across c": 2.394, "along c": 2.288}, "miller_ratio_pm_per_V": 0.01}, "structure": {"cell": {"a": 5.773, "c": 11.212}, "sites": [["Mg", "4d", 0, 0.5, 0.25], ["Au", "2a", 0, 0, 0], ["In", "2b", 0, 0, 0.5], ["S", "8i", 0.2454, 0.2454, 0.3708]], "relaxed_in": "r²SCAN", "starting_structure": "a calculated one from the Alexandria database"}, "ground_state": {"method": "r²SCAN", "program": "dft", "energy_above_hull_meV_per_atom": 90, "magnetic_order": "none"}, "notes_on_the_results": {"notes": ["A polar vibration, at 19i cm⁻¹, is too near zero to tell whether the crystal would distort."]}, "run_times": {"this_property": ["r²SCAN DFPT Raman tensors and χ⁽²⁾ with their ground state (8 atoms, 4×4×4 k-mesh, 9×9×9 k-mesh for the density and further k-points of its own for the field's response): 4.7 min on 16 vCPUs (Intel Xeon)."]}}